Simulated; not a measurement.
{"formula": "HfZrAg3", "space_group": "P4/nmm", "property": "plasma frequency and Fermi velocity", "method": {"name": "r²SCAN", "program": "The DFT code and BoltzTraP2 26.3.1", "known_error": "In our tests on 28 metals, its plasma frequencies missed the measured ones by 13% in the median and were mostly too high, most of all in the magnets Fe and FeSn, at 1.7 and 2.6 times the measured."}, "notes": ["BoltzTraP2 interpolated the bands from 392 irreducible k-points. The sums over the Fermi surface are at 300 K, without spin–orbit coupling. The plasma frequency is Drude's, unscreened. All electrons are taken to have one mean free path λ, which isn't calculated. Correlations that make electrons heavier are left out.", "These are the figures of the magnetic order that is given, and can change much with that order.", "The remaining notes are on the crystal's structure and ground state.", "r²SCAN can give a metal moments that are too large, or that the real one lacks, and can choose the wrong order."], "values": {"plasma_frequency_eV": 3.05, "rms_fermi_velocity_1e5_m_per_s": 4.94, "resistivity_times_mean_free_path_1e-16_ohm_m2": 26.9, "lowest_plasma_frequency_eV": 1.92, "highest_plasma_frequency_eV": 3.48, "resistivity_times_mean_free_path_along_best_axis_1e-16_ohm_m2": 20.5, "resistivity_times_mean_free_path_along_worst_axis_1e-16_ohm_m2": 71.5}, "structure": {"origin_choice": 2, "cell": {"a": 3.495, "c": 15.595}, "sites": [["Hf", "2c", 0.25, 0.25, 0.0586], ["Zr", "2c", 0.25, 0.25, 0.6474], ["Ag", "2c", 0.25, 0.25, 0.2519], ["Ag", "2c", 0.25, 0.25, 0.4548], ["Ag", "2c", 0.25, 0.25, 0.8411]], "relaxed_in": "r²SCAN", "starting_structure": "a calculated one, made by putting other elements into a structure from the Materials Project or the Crystallography Open Database and relaxing it with the learned potential PET-OMat"}, "ground_state": {"method": "r²SCAN", "program": "dft", "energy_above_hull_meV_per_atom": 19, "magnetic_order": "antiferromagnetic"}, "notes_on_the_results": {"notes": ["The plasma frequency is 3.48 eV in the ab plane and 1.92 along c, with a root mean square of 3.05. On their own k-mesh, these sums have 0.28 states per eV and atom at the Fermi level.", "The resistivity times λ is 20.5 × 10⁻¹⁶ Ω m² in the ab plane and 71.5 along c, with a harmonic mean of 26.9."]}, "run_times": {"this_property": ["r²SCAN single point with band energies, 7 runs (20 atoms, 242 k-points, spin-polarised): from 60 s (bands at 36 k-points) to 3.3 min (bands at 320 k-points) on 16 vCPUs, summing to 15 min.", "BoltzTraP2, band interpolation and Boltzmann transport, 4 runs (20 atoms, 24 bands): from 5 s (84 irreducible k-points) to 8 s (392 irreducible k-points) on 4 vCPUs (AMD EPYC), summing to 25 s.", "Together these used 4.1 vCPU-hours."]}}